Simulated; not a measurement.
{"formula": "Zr2.5Y2.5Si3", "space_group": "P6_3/mcm", "property": "random alloy", "of": {"alloy": "(Zr1-xYx)5Si3", "x": 0.5}, "method": {"name": "r²SCAN on a special quasirandom cell of 64 atoms, at 0 K and without the entropy of mixing", "program": "The DFT code, and icet 4.0 for the arrangement", "known_error": "We have no test on such alloys, and in our tests on eight alloys of two metals, the mixing energy missed the measured or fitted one by 17 meV per atom on average, and by 48 in Cu–Au."}, "notes": ["Neither end member was found to have moments, and the cell was calculated without spin.", "Zr is spread evenly over 2 kinds of site, though real atoms may prefer one."], "structure": {"cell": {"a": 8.209, "c": 5.957}, "sites": [[{"Zr": 0.5, "Y": 0.5}, "4d", "1/3", "2/3", 0], [{"Zr": 0.5, "Y": 0.5}, "6g", 0.2488, 0, 0.25], ["Si", "6g", 0.6095, 0, 0.25]], "relaxed_in": "r²SCAN", "starting_structure": "one between the relaxed Zr5Si3 and Y5Si3, both begun in the structure of Zr5Si3, which is a measured one from the Crystallography Open Database"}, "values": {"mixing_energy_meV_per_atom": 82.1, "interaction_parameter_eV_per_shared_site": 0.525, "formation_energy_eV_per_atom": -0.744, "density_g_per_cm3": 5.11, "volume_Å3_per_atom": 21.73, "volume_above_vegards_law_percent": -0.9}, "ground_state": {"method": "r²SCAN", "program": "dft", "energy_above_hull_meV_per_atom": 93}, "notes_on_the_results": {"notes": ["Among measured and predicted phases the hull is of Y5Si3 (P6_3/mcm), Zr3Si2 (P4/mbm) and Zr2Si (I4/mcm), and lies 11 meV per atom below the end members in this structure, from which the mixing energy is taken.", "The mixing energy takes the end members on the cell's own k-points, and would be 82.3 meV per atom with them on their usual meshes. In our tests on small cells of metals, the k-points left errors of up to 4 meV per atom in the mixing energy.", "The structure is the supercell's average, in Zr5Si3's symmetry, and the atoms lie up to 0.31 Å from its sites. A learned potential took the relaxation's first steps, and DFT finished it.", "The formation energy is relative to ω-Zr (lower in r²SCAN than its usual form), hcp Y (ferromagnetic in r²SCAN, unlike the real metal; the moments lower that metal by about 40 meV per Y atom) and diamond Si."]}, "run_times": {"this_property": ["r²SCAN single point, 9 runs (16 atoms): from 9 s (175 k-points, light settings) to 72 s (175 k-points, spin-polarised, light settings) on 4 vCPUs, summing to 3.3 min.", "r²SCAN single point, 4 runs: from 18 s (16 atoms, 441 k-points) to 32 s (32 atoms, 100 k-points, spin-polarised, light settings) on 16 vCPUs, summing to 1.7 min.", "r²SCAN relaxation (16 atoms, 175 k-points, 4 steps): 18 s on 4 vCPUs (Intel Xeon 6975P-C).", "r²SCAN single point with band energies (16 atoms, 175 k-points, bands at 96 k-points): 31 s on 4 vCPUs (AMD EPYC).", "The learned potential PET-MAD, first guess at the structure, which DFT may not use (16 atoms): 9 s on 4 vCPUs (AMD EPYC).", "r²SCAN single point, 5 runs (16 atoms): from 16 s (150 k-points, light settings) to 74 s (300 k-points) on 4 vCPUs, summing to 3.4 min.", "r²SCAN single point, 9 runs: from 16 s (16 atoms, 150 k-points, spin-polarised, light settings) to 3.7 min (64 atoms, 75 k-points) on 16 vCPUs, summing to 7.0 min.", "r²SCAN relaxation, 2 runs: 11 s (16 atoms, 150 k-points, 4 steps) and 3.3 min (64 atoms, 36 k-points, 5 steps) on 16 vCPUs (Intel Xeon).", "r²SCAN single point with band energies (16 atoms, 150 k-points, bands at 78 k-points): 20 s on 16 vCPUs (Intel Xeon).", "The learned potential PET-MAD, relaxations of the shaken end members, with the choice of their supercell (64 atoms): 33 s on 4 vCPUs (AMD EPYC).", "icet and the learned potential PET-MAD, search for a special quasirandom structure, and its relaxation to start DFT from (64 atoms): 58 s on 4 vCPUs (AMD EPYC).", "Together these used 4.0 vCPU-hours.", "Its runs, timed or not, include those on its pure end members."]}}